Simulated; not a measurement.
{"series": "Monolayers with a vacancy on the site of a cation beside O on the site of an anion", "what_changes": "the host", "about": "These values are gathered from the members' own records, and the series may have further members that aren't given here. A pair of members is compared in the methods that have both. The methods disagree on it if two put it in opposite orders, each by more than any stated margin, and it's otherwise too close to tell if one is within that margin. Signs are counted likewise. A percentage is null where the mean size is within the margin. Agreement between methods doesn't show that they're right.", "quantities": [{"quantity": "the neutral defect's formation energy, with every element from its own phase, in eV", "methods_and_checks": ["Plane-wave DFT, of single defects or pairs in free-standing monolayers, in cells of 72 to 252 sites at Γ, with no spin–orbit coupling. Each charge's lowest shape and spin was searched for, and charged cells are corrected to a lone defect. HSE06, r²SCAN+rVV10 and rev-vdW-DF2 are relaxed on their own lattices. The screened hybrid, whose exact exchange follows the sheet's screening, is a single point on HSE06's structure. X_Y is X on a site of Y, v a vacancy, ad an adatom and i an interstitial. The levels missed their lab check, by about 15% of the gap against 12 that were measured on substrates, and ordered those no better than chance. HSE06's type of doping was right in 24 of 26 cases. No formation energy was checked against a measurement."], "members": [{"member": "v_Mo–O_S in MoS₂", "HSE06": 6.57, "r²SCAN+rVV10": 5.8, "rev-vdW-DF2": 5.47}, {"member": "v_W–O_Se in WSe₂", "HSE06": 4.22, "r²SCAN+rVV10": 3.31, "rev-vdW-DF2": 2.98}, {"member": "v_Mo–O_Se in MoSe₂", "note": "At the charge 0, r²SCAN+rVV10 has another shape or spin than HSE06, and rev-vdW-DF2 starts from that.", "HSE06": 5.12, "r²SCAN+rVV10": 4.24, "rev-vdW-DF2": 3.81}, {"member": "v_Mo–O_Te in MoTe₂", "HSE06": 2.49, "r²SCAN+rVV10": 1.72, "rev-vdW-DF2": 1.36}, {"member": "v_B–O_N in h-BN", "HSE06": 5.64, "r²SCAN+rVV10": 5.31, "rev-vdW-DF2": 5.32}, {"member": "v_In–O_Se in InSe", "HSE06": 2.41, "r²SCAN+rVV10": 1.97, "rev-vdW-DF2": 1.5}, {"member": "v_Hf–O_S in HfS₂", "HSE06": 5.3, "r²SCAN+rVV10": 5.26, "rev-vdW-DF2": 4.49}, {"member": "v_Pt–O_Se in PtSe₂", "note": "Its reservoir is a metal that HSE06 suits poorly. At the charge 0, r²SCAN+rVV10 has another shape or spin than HSE06, and rev-vdW-DF2 starts from that. At the charge 0 the same atoms were 0.2 eV lower as another defect, in HSE06, which isn't counted.", "HSE06": 4.3, "r²SCAN+rVV10": 3.64, "rev-vdW-DF2": 3.12}, {"member": "v_Sn–O_S in SnS₂", "note": "At the charge 0 the same atoms were 0.8 eV lower as another defect, in HSE06, which isn't counted.", "HSE06": 3.07, "r²SCAN+rVV10": 3.09, "rev-vdW-DF2": 2.53}], "agreement": {"margin": 0.1, "all methods": {"on_each_member's_sign": {"agree": 9, "disagree": 0}, "on_each_pair's_order": {"agree": 33, "disagree": 0, "too_close_to_tell": 3}}, "r²SCAN+rVV10 against HSE06": {"on_each_member's_sign": {"agree": 9, "disagree": 0}, "on_each_pair's_order": {"agree": 33, "disagree": 0, "too_close_to_tell": 3}, "mean_difference": -0.531, "mean_absolute_difference_as_percent_of_the_mean_size": 12.3, "mean_absolute_difference_in_changes_between_members_as_percent_of_their_mean_size": 23.7}, "rev-vdW-DF2 against HSE06": {"on_each_member's_sign": {"agree": 9, "disagree": 0}, "on_each_pair's_order": {"agree": 34, "disagree": 0, "too_close_to_tell": 2}, "mean_difference": -0.949, "mean_absolute_difference_as_percent_of_the_mean_size": 21.8, "mean_absolute_difference_in_changes_between_members_as_percent_of_their_mean_size": 22.3}}}, {"quantity": "the (+1/0) level, in eV above the middle of each method's own gap"}, {"quantity": "the (0/-1) level, in eV above the middle of each method's own gap"}]}